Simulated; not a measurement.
{"formula": "Sm2CuO4", "space_group": "I4/mmm", "property": "Bader charges", "method": {"name": "r²SCAN+U (U = 3 eV on Cu), with Bader's analysis of the density", "program": "our DFT code", "known_error": "In our tests on ten compounds of lanthanides with 4f in the core, our DFT code's charge on the lanthanide was 0.03 to 0.08 e higher than VASP's, and no other element's differed by more."}, "notes": ["Sites are numbered by element in the order of the structure's list, and are given only where an element's atoms differ by 0.05 e or more.", "A Bader charge is not an oxidation state: in a salt it's usually smaller, and in an alloy it also counts how the atoms share the space.", "Our own script averages the atoms' charges, and gives any maximum of the density on a bond between two like atoms of a non-metal or metalloid to those atoms.", "The remaining notes are on the crystal's structure and ground state.", "Sm is calculated as trivalent, with its 4f electrons held in the core, so their moment and levels are left out. Its PAW file is pslibrary's, regenerated with an added f projector that was set by agreement with VASP.", "Sm's empty 4f level may really lie below the conduction band, and narrow the gap.", "In our tests on ten oxides and oxychlorides of divalent Cu, the gap in r²SCAN with a U missed measured ones by 0.4 eV on average, and was from 1.0 too narrow to 0.4 too wide.", "r²SCAN+U can choose the wrong magnetic order, or give one to a crystal that really has none."], "structure": {"cell": {"a": 3.914, "c": 11.982}, "sites": [["Sm", "4e", 0, 0, 0.3504], ["Cu", "2a", 0, 0, 0], ["O", "4c", 0, 0.5, 0], ["O", "4d", 0, 0.5, 0.25]], "relaxed_in": "r²SCAN+U (U = 3 eV on Cu)", "starting_structure": "a calculated one from the Materials Project"}, "values": {"mean_charges_e": {"Sm": 2.17, "Cu": 1.05, "O": -1.35}, "charges_of_unlike_sites_e": {"O1": -1.3, "O2": -1.4}, "mean_basin_volumes_Å3": {"Sm": 14.8, "Cu": 11.7, "O": 12.6}}, "ground_state": {"method": "r²SCAN+U", "program": "our DFT code", "energy_above_hull_meV_per_atom": 0, "magnetic_order_without_4f_moments": "antiferromagnetic"}, "run_times": {"this_property": ["Our DFT code, r²SCAN+U single point with Bader charges (14 atoms, 200 k-points, spin-polarised): 18 s on 16 vCPUs (AMD EPYC)."]}}